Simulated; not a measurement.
{"formula": "TiNbFe4", "space_group": "F-43m", "property": "magnetocrystalline anisotropy and orbital moments", "method": {"name": "r²SCAN with spin–orbit coupling, by second variation with a local stand-in for r²SCAN's exchange–correlation kernel in the spins' response", "program": "dft", "known_error": "We haven't tested its orbital moments against measurements."}, "notes": ["Orbital moments are means over a site's atoms, within atomic spheres, in second variation, and positive where parallel to the atom's spin.", "The finest k-mesh has 512 points, with 56 empty bands and a smearing of 0.1 eV.", "The remaining notes are on the crystal's structure and ground state.", "r²SCAN puts the magnetic metals Cr, Fe and Co too low in energy beside many of their compounds, so one that has been made can seem unstable, most of all where that element is among its competing phases.", "r²SCAN can give a metal moments that are too large, or that the real one lacks, and can choose the wrong order."], "caution": "The crystal's structure or ground state is in some doubt; see the notes after the results.", "values": {"anisotropy_constant_MJ_per_m3": null, "spin_magnetisation_T": 1.05, "orbital_moments_μB": {"spins along a": {"Ti": -0.021, "Nb": -0.008, "Fe": 0.039}}}, "structure": {"cell": {"a": 6.853}, "sites": [["Ti", "4a", 0, 0, 0], ["Nb", "4c", 0.25, 0.25, 0.25], ["Fe", "16e", 0.6252, 0.6252, 0.6252]], "relaxed_in": "r²SCAN", "starting_structure": "a calculated one from the Alexandria database"}, "ground_state": {"method": "r²SCAN", "program": "dft", "energy_above_hull_meV_per_atom": 15, "magnetic_order": "ferrimagnetic"}, "notes_on_the_results": {"notes": ["Spin–orbit coupling is added to the collinear state by second variation. In r²SCAN the spin moments within atomic spheres are Ti −0.88, Nb −0.72, Fe 2.44 μB.", "The crystal and its order are cubic, so to second order in the coupling no direction is favoured. The fourth-order constant that is left isn't calculated. In a metal it is usually some hundredths of a MJ/m³, but can be much more where an atom has a large orbital moment.", "The remaining notes are on the crystal's structure and ground state.", "Learned potentials relaxed some other structures of this formula and put them higher, and DFT didn't calculate them, so one may still be lower."]}, "run_times": {"this_property": ["r²SCAN single point with force-theorem magnetic anisotropy (6 atoms, 8×8×8 k-mesh, spin-polarised): 68 s on 4 vCPUs (Intel Xeon)."]}}